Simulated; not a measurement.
{"formula": "Y6Si2SeS3", "space_group": "C2/m", "property": "plasma frequency and Fermi velocity", "method": {"name": "r²SCAN", "program": "The DFT code and BoltzTraP2 26.3.1", "known_error": "In our tests on 28 metals, its plasma frequencies missed the measured ones by 13% in the median and were mostly too high, most of all in the magnets Fe and FeSn, at 1.7 and 2.6 times the measured."}, "notes": ["BoltzTraP2 interpolated the bands from 614 irreducible k-points. The sums over the Fermi surface are at 300 K, without spin–orbit coupling. The plasma frequency is Drude's, unscreened. All electrons are taken to have one mean free path λ, which isn't calculated. Correlations that make electrons heavier are left out."], "values": {"plasma_frequency_eV": 3.79, "rms_fermi_velocity_1e5_m_per_s": 6.89, "resistivity_times_mean_free_path_1e-16_ohm_m2": 24.4, "lowest_plasma_frequency_eV": 3.48, "highest_plasma_frequency_eV": 3.97, "resistivity_times_mean_free_path_along_best_axis_1e-16_ohm_m2": 22.5, "resistivity_times_mean_free_path_along_worst_axis_1e-16_ohm_m2": 27.7}, "structure": {"cell": {"a": 17.52, "b": 4.025, "c": 8.07, "beta": 102.86}, "sites": [["Y", "4i", 0.1674, 0, 0.582], ["Y", "4i", 0.1699, 0, 0.0929], ["Y", "4i", 0.496, 0, 0.738], ["Si", "4i", 0.3337, 0, 0.667], ["Se", "2a", 0, 0, 0], ["S", "2c", 0, 0, 0.5], ["S", "4i", 0.3362, 0, 0.1637]], "relaxed_in": "r²SCAN", "starting_structure": "a calculated one from the Alexandria database"}, "ground_state": {"method": "r²SCAN", "program": "dft", "energy_above_hull_meV_per_atom": 29, "magnetic_order": "none"}, "notes_on_the_results": {"notes": ["The plasma frequency is 3.97 eV at 6° from a, 3.90 along b and 3.48 at 6° from the normal to the ab plane, with a root mean square of 3.79. On their own k-mesh, these sums have 0.27 states per eV and atom at the Fermi level.", "The resistivity times λ is 22.5 × 10⁻¹⁶ Ω m² along b, 23.8 at 4° from the normal to the bc plane and 27.7 at 4° from c, with a harmonic mean of 24.4."]}, "run_times": {"this_property": ["r²SCAN single point with band energies, 5 runs (12 atoms, 160 k-points): from 12 s (bands at 82 k-points) to 25 s (bands at 614 k-points) on 16 vCPUs (AMD EPYC), summing to 93 s.", "BoltzTraP2, band interpolation and Boltzmann transport, 3 runs (12 atoms, 3 bands): from 4 s (82 irreducible k-points) to 5 s (614 irreducible k-points) on 4 vCPUs (AMD EPYC), summing to 14 s.", "Together these used 26 vCPU-minutes."]}}